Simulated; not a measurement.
{"formula": "HfCoSb", "space_group": "F-43m", "property": "the elastic constants, and the bulk, shear and Young's moduli", "method": {"name": "small strains, starting from the crystal as relaxed in r²SCAN+D3", "program": "our DFT code", "run_in": "r²SCAN+D3", "as_run": ["Our DFT code strained the relaxed crystal, in r²SCAN+D3."], "in_general": "The cell is strained slightly along each independent direction, its atoms are relaxed, and the elastic constants are read from the stresses, in the ground state's own method and magnetic order. The moduli are Hill's means for a dense polycrystal at 0 K. They say how a perfect crystal gives at first, and nothing of when it yields or breaks. Our DFT code, VASP or ABINIT gives the forces and stresses, and our own scripts fit the constants to them. Outside our DFT code they also relax the atoms, and they correct VASP's stress for its cutoff."}, "notes": ["Our DFT code strained the relaxed crystal, in r²SCAN+D3."], "structure": {"cell": {"a": 6.001}, "sites": [["Hf", "4a", 0, 0, 0], ["Co", "4c", 0.25, 0.25, 0.25], ["Sb", "4b", 0.5, 0.5, 0.5]], "relaxed_in": "r²SCAN+D3", "starting_structure": "a calculated one from the Open Quantum Materials Database"}, "values": {"bulk_modulus_in_GPa": 158, "shear_modulus_in_GPa": 95, "Young's_modulus_in_GPa": 237}, "notes_on_the_results": {"notes": ["Elastic constants in GPa (atoms relaxed under strains of about 1%): C₁₁ = 312, C₁₂ = 81.3, C₄₄ = 83.4.", "A polycrystal, by Hill's mean: bulk modulus 158 GPa, shear modulus 95.0 GPa, Young's modulus 237 GPa, Poisson's ratio 0.25."]}, "run_times": {"this_calculation": ["Our DFT code, r²SCAN+D3 relaxation in a fixed cell for the elastic constants, 2 runs (3 atoms, 7×7×7 k-mesh): 9 s (3 steps) and 10 s (4 steps) on 4 vCPUs (AMD EPYC)."]}}